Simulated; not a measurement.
{"formula": "Li3Mg5GeSb3", "space_group": "R3m", "property": "electric field gradients and quadrupole couplings", "method": {"name": "r²SCAN", "program": "dft", "known_error": "In our tests on 74 crystals, 83 quadrupole couplings of various elements lay typically 10% from the measured ones, and within 25% four times in five, though small ones can be far off."}, "notes": ["The gradients are for atoms at rest. Vzz is the tensor's principal value of largest size. A coupling is the size of eQVzz/h, for the isotope's tabulated quadrupole moment Q (Stone, IAEA, INDC(NDS)-0833, 2021). A site's number counts its element's sites in the structure's order.", "Spin–orbit coupling is left out, which can move the gradients at and beside Sb. In our tests it moved some heavy elements' by next to nothing, and Bi's in Bi₂Se₃ by over half.", "The remaining notes are on the crystal's structure and ground state.", "With spin–orbit coupling a gap in r²SCAN is usually too narrow, so it needn't be nearer the real one than the gap without."], "caution": "The crystal's structure or ground state is in some doubt; see the notes after the results.", "structure": {"cell": {"a": 4.631, "c": 45.685}, "sites": [["Li", "3a", 0, 0, 0], ["Li", "3a", 0, 0, 0.2479], ["Li", "3a", 0, 0, 0.4966], ["Mg", "3a", 0, 0, 0.1192], ["Mg", "3a", 0, 0, 0.373], ["Mg", "3a", 0, 0, 0.6229], ["Mg", "3a", 0, 0, 0.7439], ["Mg", "3a", 0, 0, 0.8721], ["Ge", "3a", 0, 0, 0.0598], ["Sb", "3a", 0, 0, 0.3103], ["Sb", "3a", 0, 0, 0.5595], ["Sb", "3a", 0, 0, 0.8088]], "relaxed_in": "r²SCAN", "starting_structure": "a calculated one, made by putting other elements into a structure from the Materials Project or the Crystallography Open Database and relaxing it with the learned potential PET-OMat"}, "values": {"sites": {"Li1": {"Vzz_1e21_V_per_m2": -0.046, "asymmetry": 0.0, "isotope": "7Li", "quadrupole_coupling_size_MHz": 0.044, "highest_NQR_line_MHz": 0.022}, "Li2": {"Vzz_1e21_V_per_m2": -0.01, "asymmetry": 0.0, "isotope": "7Li", "quadrupole_coupling_size_MHz": 0.0096, "highest_NQR_line_MHz": 0.0048}, "Li3": {"Vzz_1e21_V_per_m2": 0.0}, "Mg1": {"Vzz_1e21_V_per_m2": -0.81, "asymmetry": 0.0, "isotope": "25Mg", "quadrupole_coupling_size_MHz": 3.88, "highest_NQR_line_MHz": 1.16}, "Mg2": {"Vzz_1e21_V_per_m2": -0.055, "asymmetry": 0.0, "isotope": "25Mg", "quadrupole_coupling_size_MHz": 0.264, "highest_NQR_line_MHz": 0.079}, "Mg3": {"Vzz_1e21_V_per_m2": 0.29, "asymmetry": 0.0, "isotope": "25Mg", "quadrupole_coupling_size_MHz": 1.41, "highest_NQR_line_MHz": 0.423}, "Mg4": {"Vzz_1e21_V_per_m2": 0.78, "asymmetry": 0.0, "isotope": "25Mg", "quadrupole_coupling_size_MHz": 3.73, "highest_NQR_line_MHz": 1.12}, "Mg5": {"Vzz_1e21_V_per_m2": 0.4, "asymmetry": 0.0, "isotope": "25Mg", "quadrupole_coupling_size_MHz": 1.9, "highest_NQR_line_MHz": 0.571}, "Ge": {"Vzz_1e21_V_per_m2": -3.21, "asymmetry": 0.0, "isotope": "73Ge", "quadrupole_coupling_size_MHz": 15.2, "highest_NQR_line_MHz": 2.53}, "Sb1": {"Vzz_1e21_V_per_m2": 1.86, "asymmetry": 0.0, "Vzz_axis": "along c (along its bonds to Li and Mg)", "isotope": "121Sb", "quadrupole_coupling_size_MHz": 24.4, "highest_NQR_line_MHz": 7.31}, "Sb2": {"Vzz_1e21_V_per_m2": 1.94, "asymmetry": 0.0, "Vzz_axis": "along c (along its bonds to Li and Mg)", "isotope": "121Sb", "quadrupole_coupling_size_MHz": 25.4, "highest_NQR_line_MHz": 7.63}, "Sb3": {"Vzz_1e21_V_per_m2": 4.77, "asymmetry": 0.0, "Vzz_axis": "along c (towards a neighbouring Mg)", "isotope": "121Sb", "quadrupole_coupling_size_MHz": 62.6, "highest_NQR_line_MHz": 18.8}}}, "ground_state": {"method": "r²SCAN", "program": "dft", "energy_above_hull_meV_per_atom": 15, "magnetic_order": "none"}, "notes_on_the_results": {"notes": ["By Löwdin's projections, Sb1's p orbital along the axis of Vzz holds 1.66 electrons, and the two across it 1.68 each on average; Sb2's p orbital along the axis of Vzz holds 1.67 electrons, and the two across it 1.67 each on average; Sb3's p orbital along the axis of Vzz holds 1.66 electrons, and the two across it 1.69 each on average. These counts move charge from anions to cations, so they compare only between sites with like neighbours, and to about 0.03 electron. In our tests an imbalance of under 0.2 electron followed the gradient poorly.", "At Li3, Vzz is under 0.005 in size, and is counted as zero.", "The remaining notes are on the crystal's structure and ground state.", "Without spin–orbit coupling, a narrow gap in r²SCAN of a compound of Sb, Te, Hg or Tl can be too wide as well as too narrow."]}, "run_times": {"this_property": ["r²SCAN single point with electric field gradients (12 atoms, 128 k-points): 31 s on 4 vCPUs (Intel Xeon).", "r²SCAN single point (12 atoms, 128 k-points): 29 s on 4 vCPUs (Intel Xeon).", "Together these used 4.0 vCPU-minutes."]}}